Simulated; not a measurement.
{"formula": "C14H9MnO7", "space_group": "P-1", "property": "orbital make-up of the electronic states", "method": {"name": "r²SCAN+rVV10, with Löwdin's projections of the states", "program": "our DFT code", "known_error": "In our tests on 61 crystals, our DFT code and VASP agreed within 0.05 eV on a centre and 1 point on a share nine times in ten, but another choice of orbitals often changes a share by 10 to 60% of itself, and typically moves a centre by 0.1 eV, or by 0.3 for an early metal's d and 0.7 for a metal's p."}, "notes": ["Our DFT code projects the states on free atoms' orbitals, made orthogonal by Löwdin's method, and our own script averages over energy, so counts and shares are approximate.", "A shell's centre is the mean energy of the middle 80% of its filled states, over all its element's atoms, and its marks are the means around their 10% and 90% points. Its count includes its share of the bonds, so a formally empty shell has one too.", "What a shell has below the lowest energy that is counted, as in the 2s bands of N, O and F, is left out, so its count can be short.", "Energies are from the valence-band top, and states are counted down to −12 eV. A shell may have gaps between its marks, so its centre is a mean and needn't be a level. Weight in a distant band can pull a mark far out, and the centre too.", "The shares of the highest filled and the lowest empty state are means over any states that are degenerate with them. Those within 0.3 eV can differ, since a flatter band nearby can outweigh that state.", "The rest of the states lies in shells that aren't named, such as most elements' outer s, or in no orbital, as between the atoms. Most metals' empty p shells aren't projected on, so their neighbours' counts and shares take in part of that weight.", "The remaining notes are on the crystal's structure and ground state.", "In a crystal of molecules, the gap in r²SCAN+rVV10 was typically 35 to 45% narrower than by G₀W₀ in our tests."], "values": {"filled_shells": {"Mn 3d": {"electrons_per_atom": 5.9, "centre_eV": -1.43, "lower_mark_eV": -5.9, "upper_mark_eV": -0.1}, "H 1s": {"electrons_per_atom": 0.7, "centre_eV": -5.09, "lower_mark_eV": -8.9, "upper_mark_eV": -3.3}, "C 2p": {"electrons_per_atom": 2.5, "centre_eV": -4.91, "lower_mark_eV": -8.5, "upper_mark_eV": -1.1}, "O 2p": {"electrons_per_atom": 4.4, "centre_eV": -5.28, "lower_mark_eV": -8.5, "upper_mark_eV": -1.4}}, "shares_within_0.3_eV_of_the_valence_band_top_percent": {"Mn 3d": 56, "C 2p": 27, "O 2p": 16, "the rest": 1}, "shares_within_0.3_eV_of_the_conduction_band_bottom_percent": {"C 2p": 75, "O 2p": 17, "H 1s": 4, "Mn 3d": 1, "the rest": 3}, "shares_of_the_highest_filled_state_percent": {"C 2p": 44, "Mn 3d": 42, "O 2p": 13, "the rest": 1}, "shares_of_the_lowest_empty_state_percent": {"C 2p": 75, "O 2p": 17, "H 1s": 4, "Mn 3d": 1, "the rest": 4}}, "structure": {"cell": {"a": 8.983, "b": 9.538, "c": 9.725, "alpha": 68.73, "beta": 65.16, "gamma": 69.6}, "sites": [["Mn", "2i", 0.1546, 0.3089, 0.2476], ["H", "2i", 0.1216, 0.8921, 0.107], ["H", "2i", 0.1684, 0.692, 0.2099], ["H", "2i", 0.1875, 0.1217, 0.7284], ["H", "2i", 0.3155, 0.771, 0.0288], ["H", "2i", 0.2984, 0.878, 0.6414], ["H", "2i", 0.3572, 0.1932, 0.8263], ["H", "2i", 0.4109, 0.5038, 0.4248], ["H", "2i", 0.389, 0.6189, 0.6518], ["H", "2i", 0.4753, 0.3119, 0.5345], ["C", "2i", 0.0292, 0.5304, 0.7334], ["C", "2i", 0.0708, 0.2292, 0.1634], ["C", "2i", 0.0817, 0.1778, 0.4414], ["C", "2i", 0.2192, 0.7934, 0.1385], ["C", "2i", 0.2829, 0.3973, 0.052], ["C", "2i", 0.2956, 0.8317, 0.2264], ["C", "2i", 0.3084, 0.0468, 0.7336], ["C", "2i", 0.3749, 0.1458, 0.2469], ["C", "2i", 0.3696, 0.9106, 0.6866], ["C", "2i", 0.3987, 0.3265, 0.3516], ["C", "2i", 0.4037, 0.0876, 0.7882], ["C", "2i", 0.4405, 0.0071, 0.2047], ["C", "2i", 0.4746, 0.1839, 0.3026], ["C", "2i", 0.4782, 0.3861, 0.4179], ["O", "2i", 0.0125, 0.1847, 0.1065], ["O", "2i", 0.0527, 0.0877, 0.5589], ["O", "2i", 0.1452, 0.4282, 0.7249], ["O", "2i", 0.2568, 0.4, 0.3397], ["O", "2i", 0.3075, 0.7598, 0.3534], ["O", "2i", 0.3727, 0.4431, 0.9301], ["O", "2i", 0.3522, 0.9637, 0.1438]], "relaxed_in": "r²SCAN+rVV10", "starting_structure": "a measured one from the Crystallography Open Database"}, "ground_state": {"method": "r²SCAN+rVV10", "program": "our DFT code", "energy_above_hull_meV_per_atom": 307, "magnetic_order": "none"}, "notes_on_the_results": {"notes": ["The remaining notes are on the crystal's structure and ground state.", "Its volume ends 7% smaller than in the measured structure from which it began. The calculation leaves out thermal and zero-point expansion."]}, "run_times": {"this_property": ["Our DFT code, r²SCAN+rVV10 single point with density of states (62 atoms, 36 k-points, 7×7×7 k-mesh for the density of states): 5.1 min on 16 vCPUs (Intel Xeon)."]}}